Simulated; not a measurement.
{"formula": "LaRh3As2", "space_group": "C2/m", "property": "relaxed structure and formation energy", "method": {"name": "r²SCAN", "program": "dft", "known_error": "On compounds other than oxides and halides in our tests, it missed measured formation enthalpies by 0.06 eV per atom and volumes by 1.6% on average. Its competing phases and elements may have used any of our builds. Put on one zero, their energies agreed within 0.13 meV per atom in nine of ten, but about one magnetic run in fifty ended in another state."}, "notes": ["A learned potential took the relaxation's first steps, and DFT finished it. No distortion of lower symmetry was looked for, except any that an order of spins or orbitals brings, so the crystal may be unstable against one.", "The hull is built from a list of measured and predicted phases of these elements, in the same method. Most of those were relaxed by a learned potential and then loosely by DFT, which in a few left the potential's cell as it was.", "In our tests the cohesive energies of 22 transition metals missed by 0.4 eV per atom on average, and a compound carries its elements' errors in proportion.", "The states at the Fermi level are averaged over about 0.1 eV.", "A label such as La1 counts that element's sites, in the structure's order.", "The formation energy is relative to double hcp La, fcc Rh and black As (not its usual form).", "Our list of phases has no other structure of this formula, so none was compared."], "values": {"formation_energy_eV_per_atom": -0.96, "energy_above_hull_meV_per_atom": 0, "cohesive_energy_eV_per_atom": 5.29, "band_gap_eV": 0.0, "states_at_fermi_level_per_eV_per_atom": 0.34, "unenhanced_sommerfeld_coefficient_mJ_per_K2_per_mol_of_atoms": 0.79, "density_g_per_cm3": 9.43, "volume_Å3_per_atom": 17.54, "magnetic_order": "none", "dimensions_of_bonding": 3, "is_polar": false, "nearest_neighbours_Å": {"Rh–As": 2.37, "La–As": 3.08}, "neighbours": {"La1": "6 As (2 at 3.11 and 4 at 3.19 Å), 6 Rh (2 at 3.16 and 4 at 3.19 Å) and 2 La at 4.03 Å [LaAs₆ octahedron, angles 78 to 102°; 4 more Rh at 3.69 Å]", "La2": "6 As (2 at 3.08, 2 at 3.13 and 2 at 3.22 Å), 11 Rh at 3.18 to 3.68 Å and 2 La at 4.03 Å [LaAs₆ trigonal prism; 2 more As at 4.08 to 4.13 Å]", "Rh1": "4 As (2 at 2.46 and 2 at 2.63 Å), 4 Rh at 2.86 Å and 4 La at 3.41 Å", "Rh2 and Rh3": "4 As at 2.37 to 2.60 Å, 5 Rh at 2.76 to 2.90 Å and 3 La at 3.16 to 3.58 Å", "Rh4": "4 As (1 at 2.46, 1 at 2.50 and 2 at 2.60 Å), 3 Rh (1 at 2.85 and 2 at 3.04 Å) and 2 La at 3.20 Å [RhAs₄ tetrahedron, angles 102 to 117°]", "Rh5": "4 As (1 at 2.39, 2 at 2.55 and 1 at 2.74 Å), 5 Rh (1 at 2.85, 2 at 2.86 and 2 at 2.90 Å) and 3 La (2 at 3.19 and 1 at 3.39 Å)", "As1": "6 Rh (1 at 2.46, 3 at 2.55 and 2 at 2.60 Å) and 3 La (1 at 3.11 and 2 at 3.22 Å)", "As2": "7 Rh at 2.37 to 2.60 Å and 2 La at 3.13 Å", "As3": "5 Rh at 2.48 to 2.74 Å and 4 La (2 at 3.08 and 2 at 3.19 Å)"}, "lowest_mixture_of_other_formulas": [{"formula": "LaRh5As3", "space_group": "Pnma", "share_of_atoms": 0.643, "formation_energy_eV_per_atom": -0.822, "structure_is_by_analogy": true}, {"formula": "La3Rh4As4", "space_group": "Immm", "share_of_atoms": 0.262, "formation_energy_eV_per_atom": -1.197, "structure_is_from": "OQMD"}, {"formula": "LaRh2As", "space_group": "Cmcm", "share_of_atoms": 0.095, "formation_energy_eV_per_atom": -1.006, "structure_is_by_analogy": true}], "energy_above_that_mixture_meV_per_atom": -23}, "structure": {"cell": {"a": 16.469, "b": 4.034, "c": 9.953, "beta": 107.24}, "sites": [["La", "2a", 0, 0, 0], ["La", "4i", 0.1568, 0, 0.6996], ["Rh", "2d", 0, 0.5, 0.5], ["Rh", "4i", 0.0458, 0, 0.3315], ["Rh", "4i", 0.2205, 0, 0.3942], ["Rh", "4i", 0.322, 0, 0.0429], ["Rh", "4i", 0.3724, 0, 0.7926], ["As", "4i", 0.1968, 0, 0.1291], ["As", "4i", 0.3616, 0, 0.5479], ["As", "4i", 0.4643, 0, 0.2242]], "relaxed_in": "r²SCAN", "before_relaxation": {"source": "a calculated one from the Alexandria database", "space_group": "C2/m", "cell": {"a": 16.591, "b": 4.058, "c": 10.011, "beta": 107.53}, "sites": [["La", "2a", 0, 0, 0], ["La", "4i", 0.1568, 0, 0.6989], ["Rh", "2d", 0, 0.5, 0.5], ["Rh", "4i", 0.0449, 0, 0.3312], ["Rh", "4i", 0.2201, 0, 0.3936], ["Rh", "4i", 0.3214, 0, 0.0413], ["Rh", "4i", 0.3738, 0, 0.7936], ["As", "4i", 0.1963, 0, 0.1286], ["As", "4i", 0.3619, 0, 0.5471], ["As", "4i", 0.4631, 0, 0.2231]]}}, "notes_on_the_results": {"notes": ["Through its 6 As, La1 shares edges with 4 La and 10 Rh, and corners with 8 La (La–As–La 138 to 148°) and 12 Rh. Through its 6 As, La2 shares faces with 2 La, edges with 1 La and 11 Rh, and corners with 4 La (La–As–La 138 to 148°) and 14 Rh. Through its 4 As, each Rh shares edges with 3 to 5 La and 3 to 7 Rh, and corners with 3 to 6 La and 6 to 13 Rh (Rh–As–Rh 102 to 147°).", "The relaxed crystal is itself among the listed phases, one from Alexandria.", "No lower state came from starting with parallel spins."]}, "run_times": {"relaxation_and_ground_state": ["The learned potential PET-MAD, first guess at the structure, which DFT may not use (18 atoms): 13 s on 4 vCPUs (Intel Xeon).", "r²SCAN single point (18 atoms, 36 k-points, spin-polarised): 31 s on 4 vCPUs (AMD EPYC).", "r²SCAN single point, 4 runs (18 atoms): from 7 s (120 k-points, light settings) to 20 s (120 k-points, spin-polarised, light settings) on 16 vCPUs (AMD EPYC), summing to 62 s.", "r²SCAN relaxation (18 atoms, 144 k-points, 6 steps): 24 s on 16 vCPUs (AMD EPYC).", "r²SCAN single point with band energies (18 atoms, 144 k-points, bands at 229 k-points): 36 s on 16 vCPUs (AMD EPYC).", "Together these used 35 vCPU-minutes."]}}